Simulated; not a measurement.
{"step": "SiH3OH* → SiH3* + OH*", "face": "tetragonal WSi₂(112)", "about": "Part of a network of reactions for the thermal atomic layer deposition of WSi2 on itself. The slab was cut from the crystal at rev-vdW-DF2's lattice (a = 3.226, c = 7.858 Å), and is 8.4 Å thick, with its lowest 57% of atoms held and Si outermost. In rev-vdW-DF2 it had the lowest surface energy of 19 endings of 9 low-index faces that aren't polar, each in its smallest cell, at chemical potentials midway between those of the film's equilibria with its two neighbouring solids. In rev-vdW-DF2's tests of this slab with Cl, CO and an adatom, a finer k-mesh than the energies' moved an energy of adsorption by up to 0.005 eV (0.3%), a wider cell (where the site was the same) by 0.04 eV (2.4%), and more held layers by 0.09 eV (5.5%), where the percentages are of those energies' mean size. Its outer atoms shift off their symmetric places, in patterns that lie within 0.02 eV a cell of one another. The film is taken to be this form of the crystal, though it may grow in another, or be amorphous.", "method": "Plane-wave PAW DFT in our DFT code. rev-vdW-DF2 made the structures and vibrations, from starts that learned potentials proposed, and r²SCAN+rVV10, optB88-vdW and RPBE are single points on those structures. optB88-vdW is close kin to rev-vdW-DF2, so their agreement shows little, and RPBE has no dispersion, so it binds large fragments too weakly. A star marks what is adsorbed. Each fragment is alone in its cell on a clean face, where a film that grows is crowded and rough. Energies are electronic, with no zero-point energy unless they say so. The slab is W24Si60, with its lowest 48 atoms held, in a cell of 1.24 nm² by 25 Å, with a dipole correction. Its k-mesh is 2×2 shifted for structures and 3×3 for energies, which are extrapolated from a Gaussian smearing of 0.2 eV. Each energy had a search for lower electronic states. rev-vdW-DF2's also tested for a magnet, and the other methods have spin only where it found one. Wavenumbers are with the slab held still, so by the reduced mass the stretch of a bond to one of its atoms is too low, by up to about half where that atom is much the lighter. Reactants and products are each at their lowest found, and apart, from runs that aren't among those timed here. For a metal complex that any cycle doses, a whole silane, H2, O2, O3 and N2O, that is only among the forms in which it lands from the gas. Free molecules and solids were relaxed in rev-vdW-DF2 too, in cells and meshes of their own, and each method has one cutoff for them and the slab. Atoms count as bonded within 1.22 times the sum of their covalent radii plus 0.1 Å, and hollows of different stacking aren't told apart.", "search": "The learned potential PET-MAD began 18 scans and 40 guesses with the bonds half made, and refined the lowest, which it also tried at 24 other places. Another learned potential climbed from 32 copies of the lowest tops. DFT tried 2 of the lowest paths, and a lower one may exist. Moves between sites and conformers are taken to be faster than the step. One calculator jumped between all these structures, which is the likely cause of any warning on its trajectory's energy.", "known_errors": ["Against 15 barriers of small molecules on Ru, Rh, Ir and NiAl, derived from measurements (three are those of functionals that match molecular beams, one of them RPBE), the mean absolute error was 0.41 eV (46% of the mean size) in rev-vdW-DF2, 0.50 (55%) in r²SCAN+rVV10, 0.35 (39%) in optB88-vdW and 0.16 (18%) in RPBE. On average rev-vdW-DF2 put the 7 from the gas 0.56 eV (77%) too low, the 5 splittings on the surface 0.29 eV (31%) too low and the 3 recombinations 0.28 eV (22%) too high. In rev-vdW-DF2, 29 differences between them of over 0.2 eV (0.87 on average) were 58% off, and 86% had the right sign. So rev-vdW-DF2 missed our pass mark (0.2 eV and 25%, with differences under 50% off and 85% right in sign). RPBE met it. Trends between faces are barely tested. No measured case had a halogen, a precursor or a large ligand, or was on Mo or a silicide.", "A random 162 steps were searched again on PET-MAD alone, about three times as hard and from another seed. In rev-vdW-DF2 its top was over 0.1 eV lower (about 14% of a typical barrier) in 24, and that much higher in 11. Only 10 of the lower ones were converged saddles that lead to the products, and those were at most 0.5 eV lower.", "As a test of the program alone, VASP made r²SCAN+rVV10 single points on the same structures for 1099 steps of smaller fragments without spin. Its barriers differed from our DFT code's by a mean 0.004 eV (0.6% of their mean size), and by at most 0.03."], "outcome": "The top is a saddle that was converged on DFT's forces, with a negative curvature along its mode. DFT relaxations from its two sides gave the structures before and after it. Those could stop at 0.05 eV/Å, so either may be a shelf and no true minimum.", "top_above_the_reactants_eV": {"rev-vdW-DF2": 0.38, "r²SCAN+rVV10": 0.49, "optB88-vdW": 0.43, "RPBE": 0.43, "range": "0.11 eV, 25% of their mean size (0.11 eV without RPBE)"}, "top_above_the_free_molecule_eV": {"rev-vdW-DF2": -0.22, "r²SCAN+rVV10": -0.23, "optB88-vdW": -0.18, "RPBE": 0.43, "range": "0.66 eV, 249% of their mean size (0.05 eV without RPBE)", "signs": "differ, but only by RPBE's"}, "reaction_energy_eV": {"rev-vdW-DF2": -0.98, "r²SCAN+rVV10": -1.05, "optB88-vdW": -1.0, "RPBE": -1.19, "range": "0.21 eV, 20% of their mean size (0.07 eV without RPBE)", "signs": "agree"}, "rates": {"about": "By transition-state theory, at kT/h over the highest in free energy of the top and the two sides, with no tunnelling, diffusion or count of equivalent paths. Where two fragments meet, a constant is per site, and is to be multiplied by both coverages. The adsorbate's atoms vibrate harmonically on a rigid slab, with imaginary modes and those under 50 cm⁻¹ raised to that, which understates the entropy of what is loosely bound.", "°C": [200, 300, 400], "forward": {"rev-vdW-DF2_zero_point_change_to_the_top_eV": -0.02, "rev-vdW-DF2_prefactor_over_the_top_at_300_°C_per_s": "2.3e+11", "log10_rate_constant_per_s": {"rev-vdW-DF2": [7.6, 8.2, 8.7], "r²SCAN+rVV10": [6.4, 7.3, 7.9], "optB88-vdW": [7.0, 7.8, 8.3], "RPBE": [7.0, 7.8, 8.3], "range": [1.2, 0.9, 0.8], "range_without_RPBE": [1.2, 0.9, 0.8]}}, "backward": {"rev-vdW-DF2_zero_point_change_to_the_top_eV": 0.03, "rev-vdW-DF2_prefactor_over_the_top_at_300_°C_per_s": "1.6e+11", "log10_rate_constant_per_s": {"rev-vdW-DF2": [-3.5, -1.0, 0.8], "r²SCAN+rVV10": [-5.4, -2.5, -0.5], "optB88-vdW": [-4.3, -1.6, 0.2], "RPBE": [-6.3, -3.3, -1.2], "range": [2.8, 2.3, 2.0], "range_without_RPBE": [1.9, 1.5, 1.3]}}, "from_the_gas": {"about": "Of an ideal gas that is trapped at every collision, and then either leaves or takes this step, on 15 sites a nm².", "collisions_per_site_and_s_at_10_Pa": [12000.0, 11000.0, 9800.0], "log10_chance_per_collision": {"rev-vdW-DF2": [-3.0, -3.3, -3.5], "r²SCAN+rVV10": [-3.0, -3.3, -3.4], "optB88-vdW": [-3.5, -3.7, -3.8], "RPBE": [-10.0, -9.1, -8.4], "range": [7.0, 5.8, 5.0], "range_without_RPBE": [0.5, 0.4, 0.4]}}}, "in_rev-vdW-DF2": {"apart": {"SiH3OH*": "O to 1 Si", "OH*": "O to 1 Si", "SiH3*": "Si to 1 Si"}, "along_the_path": {"before": {"eV_against_the_top_on_the_structures_mesh": -0.34, "parting_O1–Si3_Å": 1.74, "bonded": "O to 1 Si"}, "top": {"eV_against_the_top_on_the_structures_mesh": 0.0, "parting_O1–Si3_Å": 1.89, "bonded": "O to 1 Si; Si to 1 Si"}, "after": {"eV_against_the_top_on_the_structures_mesh": -1.33, "parting_O1–Si3_Å": 4.43, "bonded": "O to 1 Si; Si to 1 Si"}}, "at_the_top": {"bonds_to_the_slab_Å": {"O1–Si(s)": [1.87], "Si3–Si(s)": [2.86]}, "own_bonds_Å": {"O1–H2": 0.98, "O1–Si3": 1.89, "Si3–H4": 1.51, "Si3–H5": 1.5, "Si3–H6": 1.51}, "bader_charge_e": -0.34, "bader_charges_e": {"O1": -1.43, "H2": 0.58, "Si3": 2.44, "H4": -0.65, "H5": -0.65, "H6": -0.63}, "work_function_eV": {"clean": 4.63, "with_it": 4.33}, "largest_move_of_a_slab_atom_Å": 0.46, "wavenumbers_cm-1": "112i 96 160 185 320 375 393 555 609 735 781 787 982 1013 1943 2031 2124 3547", "structure_Å": "O1 0.00 0.00 1.83; H2 -0.82 -0.39 2.20; Si3 1.46 -1.16 2.08; H4 0.59 -2.39 1.98; H5 1.78 -1.02 3.53; H6 2.38 -0.22 1.34; Si(s) -0.24 0.37 0.01; Si(s) 2.92 -2.73 0.18"}}, "notes": ["SiH3OH* is taken as it lands from the gas, with no full bond from its Si to the slab. A form with one may be much lower, and may be the one in which it lands on another face."], "run_times": ["a search for a fragment's poses with the learned potential PET-MAD (90 atoms): 263 s on 16 vCPUs (AMD EPYC).", "a search for a step's saddles with the learned potential PET-MAD (90 atoms): 1,977 s on 16 vCPUs (AMD EPYC).", "rev-vdW-DF2 search for a saddle and its ends in our DFT code, with the learned potential PET-MAD choosing the steps (90 atoms): 700 s on 16 vCPUs (AMD EPYC).", "rev-vdW-DF2 relaxation of a slab in our DFT code (84 atoms): 26 s on 16 vCPUs (AMD EPYC).", "rev-vdW-DF2 single point on a slab in our DFT code, with a search for lower electronic states, 3 runs (84 to 90 atoms): 16 to 272 s each on 16 vCPUs (AMD EPYC).", "r²SCAN+rVV10 single point on a slab in our DFT code, with a search for lower electronic states, 2 runs (84 to 90 atoms): 82 to 144 s each on 16 vCPUs (AMD EPYC).", "optB88-vdW single point on a slab in our DFT code, with a search for lower electronic states, 2 runs (84 to 90 atoms): 29 to 63 s each on 16 vCPUs (AMD EPYC).", "RPBE single point on a slab in our DFT code, with a search for lower electronic states, 2 runs (84 to 90 atoms): 19 to 40 s each on 16 vCPUs (AMD EPYC).", "searches for saddles and their ends with a learned potential, and not DFT (90 atoms): 36 s on one shared H100.", "rev-vdW-DF2 force constants of an adsorbate by finite differences in our DFT code (90 atoms): 507 s on 16 vCPUs (AMD EPYC)."]}